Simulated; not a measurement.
{"formula": "C2H10Cl4N2Zn", "space_group": "P2_12_12_1", "property": "Bader charges", "method": {"name": "r²SCAN+rVV10, with Bader's analysis of the density", "program": "our DFT code", "known_error": "In our tests on over 100 crystals, our DFT code's and VASP's mean charges of an element differed by 0.01 e in the median, and by about 0.3 e at most, in perchlorates, where our DFT code's match a calculation with all the electrons."}, "notes": ["Sites are numbered by element in the order of the structure's list, and are given only where an element's atoms differ by 0.05 e or more.", "A Bader charge is not an oxidation state: in a salt it's usually smaller, and in an alloy it also counts how the atoms share the space.", "Our own script averages the atoms' charges, and gives any maximum of the density on a bond between two like atoms of a non-metal or metalloid to those atoms.", "The remaining notes are on the crystal's structure and ground state.", "In a crystal of molecules, the gap in r²SCAN+rVV10 was typically 35 to 45% narrower than by G₀W₀ in our tests."], "values": {"mean_charges_e": {"N": -1.13, "H": 0.33, "Zn": 1.16, "C": 0.3, "Cl": -0.69}, "charges_of_unlike_sites_e": {"H1": 0.5, "H2": 0.48, "H3": 0.49, "H4": 0.49, "H5": 0.49, "H6": 0.1, "H7": 0.48, "H8": 0.09, "H9": 0.08, "H10": 0.08}, "mean_basin_volumes_Å3": {"N": 12.3, "H": 4.2, "Zn": 12.4, "C": 7.9, "Cl": 33.2}}, "structure": {"cell": {"a": 8.696, "b": 9.698, "c": 10.904}, "sites": [["N", "4a", 0.061, 0.0841, 0.3408], ["N", "4a", 0.0965, 0.1504, 0.8356], ["H", "4a", 0.002, 0.1602, 0.8923], ["H", "4a", 0.0441, 0.5765, 0.2013], ["H", "4a", 0.0436, 0.075, 0.434], ["H", "4a", 0.058, 0.1344, 0.7475], ["H", "4a", 0.1053, 0.1805, 0.3199], ["H", "4a", 0.1018, 0.8774, 0.2997], ["H", "4a", 0.1565, 0.2415, 0.8398], ["H", "4a", 0.123, 0.9393, 0.87], ["H", "4a", 0.194, 0.9975, 0.2008], ["H", "4a", 0.2237, 0.0508, 0.9716], ["Zn", "4a", 0.2429, 0.5524, 0.911], ["C", "4a", 0.165, 0.9743, 0.2959], ["C", "4a", 0.1928, 0.0326, 0.8761], ["Cl", "4a", -0.0016, 0.4652, 0.8946], ["Cl", "4a", 0.105, 0.6369, 0.4186], ["Cl", "4a", 0.2164, 0.345, 0.2262], ["Cl", "4a", 0.2277, 0.2952, 0.5636]], "relaxed_in": "r²SCAN+rVV10", "starting_structure": "a measured one from the Crystallography Open Database"}, "ground_state": {"method": "r²SCAN+rVV10", "program": "our DFT code", "energy_above_hull_meV_per_atom": 54, "magnetic_order": "none"}, "run_times": {"this_property": ["Our DFT code, r²SCAN+rVV10 single point with Bader charges (76 atoms, 54 k-points): 31 s on 16 vCPUs (AMD EPYC)."]}}